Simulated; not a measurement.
{"formula": "Cu2In2SeS3", "space_group": "C2", "property": "second-order optical susceptibility", "method": {"name": "r²SCAN perturbation theory to third order, for the electrons at low frequency with the ions held", "program": "The DFT code, with our own scripts for the figures over directions", "known_error": "The error of these figures isn't known, since our tests against measurement counted no such run."}, "notes": ["The response has local fields but no excitons, and keeps r²SCAN's own gap, which is about 0.3 eV on its k-mesh, though a mesh can miss the band edges.", "Copper's filled 3d levels lie too high in r²SCAN, which often makes the gap far too narrow, so the electrons' response may be several times too large.", "The remaining notes are on the crystal's structure and ground state.", "r²SCAN puts Cu's and Ag's filled d levels too high, so such a compound's gap is typically 0.6 to 1.1 eV too narrow, and can close."], "structure": {"cell": {"a": 12.565, "b": 5.593, "c": 5.586, "beta": 116.28}, "sites": [["Cu", "4c", 0.1324, 0, 0.3984], ["In", "4c", 0.1263, 0.4805, 0.8717], ["Se", "2a", 0, 0.7727, 0], ["S", "2b", 0, 0.2086, 0.5], ["S", "4c", 0.25, 0.7368, 0.7243]], "relaxed_in": "r²SCAN", "starting_structure": "a calculated one from the Open Quantum Materials Database"}, "values": {"powder_d_pm_per_V": null, "largest_d_with_pump_and_harmonic_polarised_alike_pm_per_V": null}, "ground_state": {"method": "r²SCAN", "program": "dft", "energy_above_hull_meV_per_atom": 3, "magnetic_order": "none"}, "notes_on_the_results": {"notes": ["This run failed a check, so its figures are only in these notes, as calculated, and aren't given as values. In r²SCAN the gap is only 0.29 eV, which is too small for us to rely on a response of third order. In r²SCAN the least direct gap is only 0.29 eV, which is too small for us to rely on a response of third order.", "d = χ⁽²⁾/2 in pm/V, with x along a, y along b and z normal to both: d₂₂ = −109, d₂₃ = +36.7, d₁₆ = −11.2, d₁₄ = +6.61, and symmetry gives the rest.", "Kurtz and Perry's root mean square over orientations, as for a powder, is 49.0 pm/V. With the pump and its harmonic polarised alike, d reaches 109 pm/V, along b.", "The electrons' refractive index at low frequency is 3.097 for light polarised at θ = 38° from z and φ = 0° from x; 3.149 along b; 3.152 at θ = 52° from z and φ = 180° from x (x lies along a, and z is normal to a and b). Miller's ratio, the powder's d over the cube of the mean susceptibility of 8.81, is 0.072 pm/V. The run bounds its own numerical error at 0.60 pm/V in an entry of d."]}, "run_times": {"this_property": ["r²SCAN DFPT Raman tensors and χ⁽²⁾ with their ground state (8 atoms, 4×4×4 k-mesh, 8×8×8 k-mesh for the density and further k-points of its own for the field's response): 9.2 min on 16 vCPUs (AMD EPYC)."]}}